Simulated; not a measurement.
{"formula": "AgGaTeS", "space_group": "I2_12_12_1", "property": "refractive index and optical absorption", "method": {"name": "r²SCAN+rVV10 by independent particles, moved to HSE06's gap, without excitons, local fields, phonons or spin–orbit coupling", "program": "dft", "known_error": "In our tests on 54 crystals with direct gaps over 1.2 eV, it missed the refractive index measured below the gap by 3% on average, while Abbe numbers were about a quarter too high, and absorption near the edge was often only half the measured."}, "notes": ["If p, d or f levels of Te form a band edge, spin–orbit coupling mixes them, which can shrink the spread between polarisations.", "The onsets share the error of HSE06's gap. In our tests on 80 compounds of Cu or Ag, HSE06 missed the measured gap by 0.35 eV on average, and was usually too narrow.", "The remaining notes are on the crystal's structure and ground state.", "r²SCAN+rVV10 puts Cu's and Ag's filled d levels too high, so such a compound's gap is typically 0.6 to 1.1 eV too narrow, and can close."], "caution": "Some of these results are doubtful; see the notes after them.", "values": {"refractive_index_at_long_wavelengths": 2.76, "electronic_permittivity": 7.61, "refractive_index_at_589_nm": 3.11, "refractive_index_at_589_nm_by_polarisation": {"along a": 3.05, "along b": 3.17, "along c": 3.1}, "birefringence_at_long_wavelengths": 0.042, "birefringence_at_589_nm": 0.124, "abbe_number": null, "onset_of_direct_absorption_at_1_per_μm_eV": 1.75, "onset_above_band_gap_eV": 0.16, "onset_of_direct_absorption_at_10_per_μm_eV": 2.79, "direct_absorption_at_589_nm_per_μm": 3.3, "efficiency_of_an_ideal_solar_cell_0.5_μm_thick_by_direct_absorption_percent": 25.1}, "structure": {"cell": {"a": 5.803, "b": 6.272, "c": 11.094}, "sites": [["Ag", "4c", 0, 0.25, 0.0898], ["Ga", "4c", 0, 0.25, 0.6168], ["Te", "4a", 0.2521, 0, 0.25], ["S", "4b", 0.25, 0.5513, 0]], "relaxed_in": "r²SCAN+rVV10", "starting_structure": "a calculated one from the Open Quantum Materials Database"}, "ground_state": {"method": "r²SCAN+rVV10", "program": "dft", "energy_above_hull_meV_per_atom": 34, "magnetic_order": "none"}, "notes_on_the_results": {"notes": ["Every transition is moved up by 0.50 eV, which makes the least direct gap 1.62 eV, as in HSE06. The band gap in HSE06 is 1.59 eV, and without phonons nothing is absorbed between the two.", "The transition across r²SCAN+rVV10's least direct gap, at Γ, is allowed: its Kane energy 2|p|²/m is 2.31 eV, as a mean over polarisations (6.9 along a, 0.00 along b and 0.00 along c). Another strong transition lies only 0.11 eV higher, and isn't counted.", "Some polarisation reaches 1 per μm at 1.65 eV, and at 1.98 eV all of them do, a spread of 0.33 eV. By axis, it is first reached at 1.65 eV along a, 1.98 eV along b and 1.75 eV along c.", "Up to 9 eV, the mean ε₂, smoothed, has peaks of 7.0 at 3.2 eV and 9.9 at 5.1 eV.", "Light of 589 nm lies above the direct gap, so the index there is the real part of a complex one, which we haven't tested and which can change fast with the wavelength. The mean index rises by 0.2156 from 656 to 486 nm, for an Abbe number of 9.8, which doesn't count, since the crystal absorbs at or near those wavelengths.", "Sunlight (AM1.5G) offers 25.8 mA/cm² above the band gap of 1.59 eV, of which a film 500 nm thick on a mirror, with no reflection at its front, absorbs 21.2. With only the radiative loss of a perfect absorber with that gap, a film's efficiency would be 25.1%.", "Spin–orbit coupling, which is left out, narrows the least direct gap by 0.11 eV, and may move the onsets by as much."]}, "run_times": {"this_property": ["HSE06 single point with band energies (8 atoms, 75 k-points, bands at 5 k-points): 36 s on 16 vCPUs (AMD EPYC).", "r²SCAN+rVV10 single point with independent-particle optics, 2 runs (8 atoms, 75 k-points): 31 s (1 k-point for the optics, 13 empty bands) and 2.2 min (38 empty bands) on 4 vCPUs (AMD EPYC).", "Together these used 21 vCPU-minutes."]}}